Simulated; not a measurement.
{"formula": "La2Ir2In", "space_group": "Immm", "property": "Bader charges", "method": {"name": "r²SCAN, with Bader's analysis of the density", "program": "our DFT code", "known_error": "In our tests on over 100 crystals, our DFT code's and VASP's mean charges of an element differed by 0.01 e in the median, and by about 0.3 e at most, in perchlorates, where our DFT code's match a calculation with all the electrons."}, "notes": ["A Bader charge is not an oxidation state: in a salt it's usually smaller, and in an alloy it also counts how the atoms share the space.", "Our own script averages the atoms' charges, and gives any maximum of the density on a bond between two like atoms of a non-metal or metalloid to those atoms.", "Electrons between the atoms, as in an electride, count as an atom's unless the density has a maximum there.", "The values leave out spin–orbit coupling."], "caution": "The crystal's structure or ground state is in some doubt; see the notes after the results.", "structure": {"cell": {"a": 4.462, "b": 6.036, "c": 8.811}, "sites": [["La", "4i", 0, 0, 0.2972], ["Ir", "4g", 0, 0.277, 0], ["In", "2b", 0, 0.5, 0.5]], "relaxed_in": "r²SCAN", "starting_structure": "a calculated one from the Alexandria database"}, "values": {"mean_charges_e": {"La": 1.43, "Ir": -1.44, "In": 0.02}, "mean_basin_volumes_Å3": {"La": 21.9, "Ir": 26.2, "In": 22.4}}, "ground_state": {"method": "r²SCAN", "program": "our DFT code", "energy_above_hull_meV_per_atom": 42, "magnetic_order": "none"}, "notes_on_the_results": {"notes": ["The remaining notes are on the crystal's structure and ground state.", "Another structure of this formula, one from Alexandria in space group C2/c, lies 41 meV per atom below the crystal."]}, "run_times": {"this_property": ["Our DFT code, r²SCAN single point with Bader charges (5 atoms, 768 k-points): 35 s on 4 vCPUs (Intel Xeon)."]}}